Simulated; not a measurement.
{"material": "monolayer GaSe on Ag(100)", "family": "contacts to monolayer semiconductors", "design": {"channel": "GaSe", "contact": "Ag", "face": "(100)"}, "system": "monolayer GaSe on Ag(100)", "channel": "GaSe", "contact": "Ag", "contact_structure": "fcc", "contact_face": "(100)", "method": "One unstrained sheet on a slab of the contact, relaxed in r²SCAN+rVV10 by our DFT code, with 0.1 eV of Gaussian smearing, from a structure that the learned potential PET-MAD had chosen and relaxed. The free sheet's HSE06 band edges, with spin–orbit shifts from r²SCAN in VASP, are placed by the electrostatic potential at the sheet's innermost atoms. The values are the cells' weighted mean.", "check_against_measurements": {"summary": "Against published spectra of 18 monolayers on clean conductors (such as those of Bruix et al.), hole barriers were 0.20 eV off (root mean square, and 0.64 at worst), and the change from one channel to another 0.13 eV off, while three monolayer transistors' electron barriers (Xing et al. and Liu et al.) were 0.16 to 0.63 eV under the calculated ones. The change from one contact to another is much less sure: in those spectra it was 0.23 eV off, no better than predicting no change (0.20), and in devices, mostly of thicker flakes that were calculated as one sheet, it was 0.34 eV off against 0.42, a gain that rests on one laboratory's series, with only 5 of 14 large calculated changes measured at half their size or more. One more measured contact gave no result, as its relaxation didn't settle. A later comparison, with one spectrum each of MoSSe, WSSe, PtTe₂, phosphorene, arsenene and PbI₂ (such as that of Sakano et al.), was worse: their hole barriers were 0.38 eV off (0.73 for phosphorene), and a change of channel 0.41 eV, against 0.73 for predicting none. Beyond those, only the dichalcogenides of Mo and W, PtSe₂, InSe and GaSe were compared. The other properties, the metallic compounds and most of the other contacts weren't.", "properties": {"electron barrier": {"bar": "missed, with an error of 0.23 eV in a change of contact in spectra, against 0.20 for predicting no change, though it met the bar in devices and, over all the spectra, for a change of channel", "least_change_taken_as_resolved": "0.45 eV"}, "hole barrier": {"bar": "missed, with an error of 0.23 eV in a change of contact in spectra, against 0.20 for predicting no change, though it met the bar in devices and, over all the spectra, for a change of channel", "least_change_taken_as_resolved": "0.45 eV"}}, "failed": {"a barrier's change between two contacts, against spectra": "an error in a change of 0.23 eV, against a bar of 0.40 and 0.20 for predicting no change, though it beat that against devices"}}, "limits": "This is an ideal, clean and static contact to an undoped sheet, unlike a metal that is evaporated straight onto one. The free sheet's edges are moved rigidly, which leaves out the contact's screening of the gap and the mixing of their states. Barriers read from transistors can be far lower. Only pure Fe, Co and Ni have spin, and no charge density wave is looked for, though a contact's free top layer can relax into one. The sheet can shift one thin slab's work function by up to about 0.3 eV.", "caution": "Some of these results are doubtful; see the notes after them.", "definitions": "The electron barrier is the sheet's conduction edge less the Fermi level, and the hole barrier the Fermi level less its valence edge. The spacing is between the two facing planes of atoms. The work of separation parts the two without letting either relax.", "free_sheet": {"structure": "GaSe type", "lattice_A": [3.75, 3.75], "ionisation_energy_eV": 6.312, "electron_affinity_eV": 3.324}, "values": {"electron_barrier_eV": 0.569, "hole_barrier_eV": 2.419, "work_function_of_slab_underside_eV": 4.303, "vacuum_level_change_on_adding_sheet_eV": -0.388, "rigid_work_of_separation_J_per_m2": 0.507, "spacing_between_outer_planes_A": 2.779}, "cells": [{"contact_thickness": "5 planes", "contact_strains": [0.0203, -0.0122], "area_A2": 133.98, "weight": 0.5, "values": {"electron_barrier_eV": 0.551, "hole_barrier_eV": 2.436, "work_function_of_slab_underside_eV": 4.294, "vacuum_level_change_on_adding_sheet_eV": -0.402, "rigid_work_of_separation_J_per_m2": 0.496, "spacing_between_outer_planes_A": 2.803}, "largest_force_eV_per_A": 0.006, "structure_from_learned_potential": {"cell_A": [[-0.0, 6.496, 0.0], [-20.626, -3.248, 0.0], [0.0, 0.0, 29.755]], "symbols": ["Ga", "Ga", "Se", "Se", "Ga", "Ga", "Se", "Se", "Ga", "Ga", "Se", "Se", "Ga", "Ga", "Se", "Se", "Ga", "Ga", "Se", "Se", "Ga", "Ga", "Se", "Se", "Ga", "Ga", "Se", "Se", "Ga", "Ga", "Se", "Se", "Ga", "Ga", "Se", "Se", "Ga", "Ga", "Se", "Se", "Ga", "Ga", "Se", "Se", "Ag", "Ag", "Ag", "Ag", "Ag", "Ag", "Ag", "Ag", "Ag", "Ag", "Ag", "Ag", "Ag", "Ag", "Ag", "Ag", "Ag", "Ag", "Ag", "Ag", "Ag", "Ag", "Ag", "Ag", "Ag", "Ag", "Ag", "Ag", "Ag", "Ag", "Ag", "Ag", "Ag", "Ag", "Ag", "Ag", "Ag", "Ag", "Ag", "Ag", "Ag", "Ag", "Ag", "Ag", "Ag", "Ag", "Ag", "Ag", "Ag", "Ag", "Ag", "Ag", "Ag", "Ag", "Ag", "Ag", "Ag", "Ag", "Ag", "Ag", "Ag", "Ag", "Ag", "Ag", "Ag", "Ag", "Ag", "Ag", "Ag", "Ag", "Ag", "Ag", "Ag", "Ag", "Ag", "Ag", "Ag", "Ag", "Ag", "Ag"], "positions_A": [[-19.09, 0.207, 21.581], [-19.086, 0.211, 19.123], [-19.09, 2.375, 22.748], [-19.091, 2.373, 17.922], [-15.34, 0.211, 21.582], [-15.334, 0.209, 19.13], [-15.337, 2.376, 22.754], [-15.34, 2.376, 17.927], [-17.212, 3.457, 21.582], [-17.214, 3.458, 19.133], [-17.213, 5.623, 22.753], [-17.21, 5.612, 17.923], [-11.583, 0.208, 21.581], [-11.587, 0.214, 19.129], [-11.586, 2.376, 22.749], [-11.571, 2.378, 17.919], [-13.463, 3.457, 21.582], [-13.456, 3.46, 19.121], [-13.462, 5.624, 22.75], [-13.457, 5.635, 17.92], [-7.839, 0.213, 21.581], [-7.836, 0.204, 19.129], [-7.836, 2.376, 22.754], [-7.84, 2.379, 17.945], [-9.71, 3.46, 21.582], [-9.715, 3.457, 19.139], [-9.71, 5.624, 22.755], [-9.705, 5.618, 17.936], [-4.087, 0.21, 21.581], [-4.095, 0.208, 19.133], [-4.088, 2.375, 22.751], [-4.089, 2.367, 17.927], [-5.962, 3.457, 21.582], [-5.963, 3.455, 19.126], [-5.963, 5.623, 22.748], [-5.96, 5.625, 17.926], [-0.343, 0.21, 21.583], [-0.336, 0.206, 19.128], [-0.34, 2.375, 22.752], [-0.348, 2.375, 17.932], [-2.216, 3.459, 21.582], [-2.218, 3.45, 19.134], [-2.213, 5.623, 22.755], [-2.222, 5.614, 17.945], [-2.576, 5.27, 15.15], [-1.277, 2.627, 15.148], [0.012, -0.008, 15.124], [-5.15, 4.056, 15.136], [-3.859, 1.422, 15.148], [-7.733, 2.834, 15.151], [-6.439, 0.192, 15.145], [-11.605, 4.251, 15.135], [-10.317, 1.614, 15.142], [-9.024, -1.023, 15.152], [-14.182, 3.031, 15.138], [-12.895, 0.39, 15.142], [-16.756, 1.821, 15.139], [-15.469, -0.823, 15.135], [-19.33, 0.608, 15.128], [-18.043, -2.029, 15.141], [-1.934, 0.71, 13.131], [-0.645, 4.567, 13.131], [-19.982, -1.319, 13.131], [-4.512, -0.507, 13.131], [-3.223, 3.349, 13.131], [-7.09, 4.77, 13.131], [-5.801, 2.131, 13.131], [-10.958, -0.304, 13.131], [-9.669, 3.552, 13.131], [-8.379, 0.913, 13.131], [-13.536, -1.522, 13.131], [-12.247, 2.334, 13.131], [-16.114, 3.755, 13.131], [-14.825, 1.116, 13.131], [-18.693, 2.537, 13.131], [-17.404, -0.102, 13.131], [-1.289, 2.639, 11.07], [0.0, 0.0, 11.07], [-19.337, 0.609, 11.07], [-3.867, 1.421, 11.07], [-2.578, 5.278, 11.07], [-6.446, 0.203, 11.07], [-5.157, 4.06, 11.07], [-10.313, 1.624, 11.07], [-9.024, -1.015, 11.07], [-7.735, 2.842, 11.07], [-12.892, 0.406, 11.07], [-11.602, 4.263, 11.07], [-15.47, -0.812, 11.07], [-14.181, 3.045, 11.07], [-18.048, -2.03, 11.07], [-16.759, 1.827, 11.07], [-0.645, 4.567, 9.011], [-19.982, -1.319, 9.011], [-18.693, 2.537, 9.011], [-3.223, 3.349, 9.011], [-1.934, 0.71, 9.011], [-5.801, 2.131, 9.011], [-4.512, -0.507, 9.011], [-9.669, 3.552, 9.011], [-8.379, 0.913, 9.011], [-7.09, 4.77, 9.011], [-12.247, 2.334, 9.011], [-10.958, -0.304, 9.011], [-14.825, 1.116, 9.011], [-13.536, -1.522, 9.011], [-17.404, -0.102, 9.011], [-16.114, 3.755, 9.011], [0.0, 0.0, 7.0], [-19.337, 0.609, 7.0], [-18.048, -2.03, 7.0], [-2.578, 5.278, 7.0], [-1.289, 2.639, 7.0], [-5.157, 4.06, 7.0], [-3.867, 1.421, 7.0], [-9.024, -1.015, 7.0], [-7.735, 2.842, 7.0], [-6.446, 0.203, 7.0], [-11.602, 4.263, 7.0], [-10.313, 1.624, 7.0], [-14.181, 3.045, 7.0], [-12.892, 0.406, 7.0], [-16.759, 1.827, 7.0], [-15.47, -0.812, 7.0]]}, "structure_after_dft": {"cell_A": [[-0.0, 6.496, 0.0], [-20.626, -3.248, 0.0], [0.0, 0.0, 29.755]], "symbols": ["Ga", "Ga", "Se", "Se", "Ga", "Ga", "Se", "Se", "Ga", "Ga", "Se", "Se", "Ga", "Ga", "Se", "Se", "Ga", "Ga", "Se", "Se", "Ga", "Ga", "Se", "Se", "Ga", "Ga", "Se", "Se", "Ga", "Ga", "Se", "Se", "Ga", "Ga", "Se", "Se", "Ga", "Ga", "Se", "Se", "Ga", "Ga", "Se", "Se", "Ag", "Ag", "Ag", "Ag", "Ag", "Ag", "Ag", "Ag", "Ag", "Ag", "Ag", "Ag", "Ag", "Ag", "Ag", "Ag", "Ag", "Ag", "Ag", "Ag", "Ag", "Ag", "Ag", "Ag", "Ag", "Ag", "Ag", "Ag", "Ag", "Ag", "Ag", "Ag", "Ag", "Ag", "Ag", "Ag", "Ag", "Ag", "Ag", "Ag", "Ag", "Ag", "Ag", "Ag", "Ag", "Ag", "Ag", "Ag", "Ag", "Ag", "Ag", "Ag", "Ag", "Ag", "Ag", "Ag", "Ag", "Ag", "Ag", "Ag", "Ag", "Ag", "Ag", "Ag", "Ag", "Ag", "Ag", "Ag", "Ag", "Ag", "Ag", "Ag", "Ag", "Ag", "Ag", "Ag", "Ag", "Ag", "Ag", "Ag"], "positions_A": [[-19.091, 0.201, 21.532], [-19.093, 0.21, 19.096], [-19.084, 2.365, 22.695], [-19.1, 2.372, 17.911], [-15.339, 0.208, 21.52], [-15.33, 0.21, 19.088], [-15.334, 2.374, 22.677], [-15.335, 2.379, 17.908], [-17.216, 3.45, 21.526], [-17.214, 3.457, 19.096], [-17.21, 5.617, 22.683], [-17.216, 5.613, 17.908], [-11.58, 0.216, 21.542], [-11.577, 0.222, 19.11], [-11.594, 2.379, 22.704], [-11.555, 2.38, 17.915], [-13.456, 3.46, 21.521], [-13.448, 3.465, 19.084], [-13.464, 5.624, 22.683], [-13.444, 5.642, 17.906], [-7.832, 0.213, 21.572], [-7.83, 0.208, 19.14], [-7.836, 2.379, 22.728], [-7.831, 2.38, 17.961], [-9.708, 3.463, 21.564], [-9.707, 3.46, 19.136], [-9.716, 5.629, 22.72], [-9.69, 5.619, 17.948], [-4.089, 0.206, 21.58], [-4.099, 0.205, 19.149], [-4.088, 2.37, 22.74], [-4.091, 2.358, 17.954], [-5.956, 3.461, 21.573], [-5.961, 3.46, 19.137], [-5.964, 5.621, 22.74], [-5.961, 5.627, 17.948], [-0.34, 0.201, 21.548], [-0.342, 0.2, 19.113], [-0.329, 2.366, 22.71], [-0.364, 2.372, 17.937], [-2.217, 3.448, 21.573], [-2.222, 3.443, 19.143], [-2.206, 5.617, 22.726], [-2.236, 5.605, 17.962], [-2.573, 5.284, 15.144], [-1.276, 2.635, 15.138], [0.01, -0.002, 15.117], [-5.154, 4.064, 15.12], [-3.867, 1.434, 15.139], [-7.736, 2.836, 15.144], [-6.441, 0.197, 15.133], [-11.608, 4.261, 15.119], [-10.322, 1.624, 15.129], [-9.032, -1.016, 15.143], [-14.185, 3.039, 15.128], [-12.899, 0.401, 15.131], [-16.759, 1.826, 15.125], [-15.471, -0.819, 15.122], [-19.334, 0.616, 15.118], [-18.049, -2.022, 15.13], [-1.934, 0.71, 13.128], [-0.645, 4.567, 13.128], [-19.982, -1.319, 13.128], [-4.512, -0.507, 13.128], [-3.223, 3.349, 13.128], [-7.09, 4.77, 13.128], [-5.801, 2.131, 13.128], [-10.958, -0.304, 13.128], [-9.669, 3.552, 13.128], [-8.379, 0.913, 13.128], [-13.536, -1.522, 13.128], [-12.247, 2.334, 13.128], [-16.114, 3.755, 13.128], [-14.825, 1.116, 13.128], [-18.693, 2.537, 13.128], [-17.404, -0.102, 13.128], [-1.289, 2.639, 11.078], [0.0, 0.0, 11.078], [-19.337, 0.609, 11.078], [-3.867, 1.421, 11.078], [-2.578, 5.278, 11.078], [-6.446, 0.203, 11.078], [-5.157, 4.06, 11.078], [-10.313, 1.624, 11.078], [-9.024, -1.015, 11.078], [-7.735, 2.842, 11.078], [-12.892, 0.406, 11.078], [-11.602, 4.263, 11.078], [-15.47, -0.812, 11.078], [-14.181, 3.045, 11.078], [-18.048, -2.03, 11.078], [-16.759, 1.827, 11.078], [-0.645, 4.567, 9.033], [-19.982, -1.319, 9.033], [-18.693, 2.537, 9.033], [-3.223, 3.349, 9.033], [-1.934, 0.71, 9.033], [-5.801, 2.131, 9.033], [-4.512, -0.507, 9.033], [-9.669, 3.552, 9.033], [-8.379, 0.913, 9.033], [-7.09, 4.77, 9.033], [-12.247, 2.334, 9.033], [-10.958, -0.304, 9.033], [-14.825, 1.116, 9.033], [-13.536, -1.522, 9.033], [-17.404, -0.102, 9.033], [-16.114, 3.755, 9.033], [0.0, 0.0, 7.036], [-19.337, 0.609, 7.036], [-18.048, -2.03, 7.036], [-2.578, 5.278, 7.036], [-1.289, 2.639, 7.036], [-5.157, 4.06, 7.036], [-3.867, 1.421, 7.036], [-9.024, -1.015, 7.036], [-7.735, 2.842, 7.036], [-6.446, 0.203, 7.036], [-11.602, 4.263, 7.036], [-10.313, 1.624, 7.036], [-14.181, 3.045, 7.036], [-12.892, 0.406, 7.036], [-16.759, 1.827, 7.036], [-15.47, -0.812, 7.036]]}}, {"contact_thickness": "6 planes", "contact_strains": [0.0203, -0.0122], "area_A2": 133.98, "weight": 0.5, "values": {"electron_barrier_eV": 0.587, "hole_barrier_eV": 2.401, "work_function_of_slab_underside_eV": 4.312, "vacuum_level_change_on_adding_sheet_eV": -0.375, "rigid_work_of_separation_J_per_m2": 0.517, "spacing_between_outer_planes_A": 2.755}, "largest_force_eV_per_A": 0.027, "structure_from_learned_potential": {"cell_A": [[-0.0, 6.496, 0.0], [-20.626, -3.248, 0.0], [0.0, 0.0, 31.858]], "symbols": ["Ga", "Ga", "Se", "Se", "Ga", "Ga", "Se", "Se", "Ga", "Ga", "Se", "Se", "Ga", "Ga", "Se", "Se", "Ga", "Ga", "Se", "Se", "Ga", "Ga", "Se", "Se", "Ga", "Ga", "Se", "Se", "Ga", "Ga", "Se", "Se", "Ga", "Ga", "Se", "Se", "Ga", "Ga", "Se", "Se", "Ga", "Ga", "Se", "Se", "Ag", "Ag", "Ag", "Ag", "Ag", "Ag", "Ag", "Ag", "Ag", "Ag", "Ag", "Ag", "Ag", "Ag", "Ag", "Ag", "Ag", "Ag", "Ag", "Ag", "Ag", "Ag", "Ag", "Ag", "Ag", "Ag", "Ag", "Ag", "Ag", "Ag", "Ag", "Ag", "Ag", "Ag", "Ag", "Ag", "Ag", "Ag", "Ag", "Ag", "Ag", "Ag", "Ag", "Ag", "Ag", "Ag", "Ag", "Ag", "Ag", "Ag", "Ag", "Ag", "Ag", "Ag", "Ag", "Ag", "Ag", "Ag", "Ag", "Ag", "Ag", "Ag", "Ag", "Ag", "Ag", "Ag", "Ag", "Ag", "Ag", "Ag", "Ag", "Ag", "Ag", "Ag", "Ag", "Ag", "Ag", "Ag", "Ag", "Ag", "Ag", "Ag", "Ag", "Ag", "Ag", "Ag", "Ag", "Ag", "Ag", "Ag", "Ag", "Ag", "Ag", "Ag", "Ag", "Ag"], "positions_A": [[-19.078, 0.199, 23.663], [-19.072, 0.203, 21.194], [-19.082, 2.366, 24.837], [-19.079, 2.366, 19.993], [-15.327, 0.206, 23.672], [-15.313, 0.2, 21.209], [-15.318, 2.373, 24.842], [-15.322, 2.374, 20.01], [-17.201, 3.451, 23.676], [-17.204, 3.451, 21.217], [-17.203, 5.62, 24.845], [-17.192, 5.601, 19.997], [-11.566, 0.206, 23.672], [-11.571, 0.222, 21.21], [-11.576, 2.372, 24.847], [-11.541, 2.379, 19.99], [-13.444, 3.454, 23.662], [-13.429, 3.462, 21.19], [-13.445, 5.618, 24.837], [-13.434, 5.643, 19.992], [-7.823, 0.208, 23.678], [-7.818, 0.188, 21.223], [-7.816, 2.372, 24.849], [-7.827, 2.372, 20.044], [-9.697, 3.459, 23.692], [-9.706, 3.451, 21.242], [-9.693, 5.627, 24.857], [-9.684, 5.609, 20.03], [-4.08, 0.206, 23.691], [-4.095, 0.199, 21.225], [-4.081, 2.37, 24.858], [-4.08, 2.347, 20.015], [-5.946, 3.455, 23.676], [-5.948, 3.448, 21.215], [-5.951, 5.617, 24.849], [-5.946, 5.616, 20.011], [-0.333, 0.205, 23.677], [-0.318, 0.188, 21.216], [-0.327, 2.37, 24.844], [-0.346, 2.362, 20.02], [-2.21, 3.45, 23.684], [-2.213, 3.428, 21.231], [-2.205, 5.618, 24.852], [-2.219, 5.597, 20.047], [-2.588, 5.283, 17.253], [-1.281, 2.637, 17.252], [-0.002, 0.002, 17.213], [-5.165, 4.07, 17.233], [-3.868, 1.438, 17.245], [-7.752, 2.842, 17.251], [-6.453, 0.204, 17.242], [-11.625, 4.257, 17.229], [-10.339, 1.618, 17.243], [-9.044, -1.014, 17.254], [-14.201, 3.033, 17.235], [-12.918, 0.393, 17.241], [-16.774, 1.832, 17.24], [-15.489, -0.82, 17.232], [-19.344, 0.624, 17.22], [-18.062, -2.011, 17.24], [-1.934, 0.71, 15.224], [-0.645, 4.567, 15.224], [-19.982, -1.319, 15.224], [-4.512, -0.507, 15.224], [-3.223, 3.349, 15.224], [-7.09, 4.77, 15.224], [-5.801, 2.131, 15.224], [-10.958, -0.304, 15.224], [-9.669, 3.552, 15.224], [-8.379, 0.913, 15.224], [-13.536, -1.522, 15.224], [-12.247, 2.334, 15.224], [-16.114, 3.755, 15.224], [-14.825, 1.116, 15.224], [-18.693, 2.537, 15.224], [-17.404, -0.102, 15.224], [-1.289, 2.639, 13.154], [0.0, 0.0, 13.154], [-19.337, 0.609, 13.154], [-3.867, 1.421, 13.154], [-2.578, 5.278, 13.154], [-6.446, 0.203, 13.154], [-5.157, 4.06, 13.154], [-10.313, 1.624, 13.154], [-9.024, -1.015, 13.154], [-7.735, 2.842, 13.154], [-12.892, 0.406, 13.154], [-11.602, 4.263, 13.154], [-15.47, -0.812, 13.154], [-14.181, 3.045, 13.154], [-18.048, -2.03, 13.154], [-16.759, 1.827, 13.154], [-0.645, 4.567, 11.094], [-19.982, -1.319, 11.094], [-18.693, 2.537, 11.094], [-3.223, 3.349, 11.094], [-1.934, 0.71, 11.094], [-5.801, 2.131, 11.094], [-4.512, -0.507, 11.094], [-9.669, 3.552, 11.094], [-8.379, 0.913, 11.094], [-7.09, 4.77, 11.094], [-12.247, 2.334, 11.094], [-10.958, -0.304, 11.094], [-14.825, 1.116, 11.094], [-13.536, -1.522, 11.094], [-17.404, -0.102, 11.094], [-16.114, 3.755, 11.094], [0.0, 0.0, 9.017], [-19.337, 0.609, 9.017], [-18.048, -2.03, 9.017], [-2.578, 5.278, 9.017], [-1.289, 2.639, 9.017], [-5.157, 4.06, 9.017], [-3.867, 1.421, 9.017], [-9.024, -1.015, 9.017], [-7.735, 2.842, 9.017], [-6.446, 0.203, 9.017], [-11.602, 4.263, 9.017], [-10.313, 1.624, 9.017], [-14.181, 3.045, 9.017], [-12.892, 0.406, 9.017], [-16.759, 1.827, 9.017], [-15.47, -0.812, 9.017], [-19.982, -1.319, 7.0], [-18.693, 2.537, 7.0], [-17.404, -0.102, 7.0], [-1.934, 0.71, 7.0], [-0.645, 4.567, 7.0], [-4.512, -0.507, 7.0], [-3.223, 3.349, 7.0], [-8.379, 0.913, 7.0], [-7.09, 4.77, 7.0], [-5.801, 2.131, 7.0], [-10.958, -0.304, 7.0], [-9.669, 3.552, 7.0], [-13.536, -1.522, 7.0], [-12.247, 2.334, 7.0], [-16.114, 3.755, 7.0], [-14.825, 1.116, 7.0]]}, "structure_after_dft": {"cell_A": [[-0.0, 6.496, 0.0], [-20.626, -3.248, 0.0], [0.0, 0.0, 31.858]], "symbols": ["Ga", "Ga", "Se", "Se", "Ga", "Ga", "Se", "Se", "Ga", "Ga", "Se", "Se", "Ga", "Ga", "Se", "Se", "Ga", "Ga", "Se", "Se", "Ga", "Ga", "Se", "Se", "Ga", "Ga", "Se", "Se", "Ga", "Ga", "Se", "Se", "Ga", "Ga", "Se", "Se", "Ga", "Ga", "Se", "Se", "Ga", "Ga", "Se", "Se", "Ag", "Ag", "Ag", "Ag", "Ag", "Ag", "Ag", "Ag", "Ag", "Ag", "Ag", "Ag", "Ag", "Ag", "Ag", "Ag", "Ag", "Ag", "Ag", "Ag", "Ag", "Ag", "Ag", "Ag", "Ag", "Ag", "Ag", "Ag", "Ag", "Ag", "Ag", "Ag", "Ag", "Ag", "Ag", "Ag", "Ag", "Ag", "Ag", "Ag", "Ag", "Ag", "Ag", "Ag", "Ag", "Ag", "Ag", "Ag", "Ag", "Ag", "Ag", "Ag", "Ag", "Ag", "Ag", "Ag", "Ag", "Ag", "Ag", "Ag", "Ag", "Ag", "Ag", "Ag", "Ag", "Ag", "Ag", "Ag", "Ag", "Ag", "Ag", "Ag", "Ag", "Ag", "Ag", "Ag", "Ag", "Ag", "Ag", "Ag", "Ag", "Ag", "Ag", "Ag", "Ag", "Ag", "Ag", "Ag", "Ag", "Ag", "Ag", "Ag", "Ag", "Ag", "Ag", "Ag"], "positions_A": [[-19.071, 0.202, 23.575], [-19.072, 0.207, 21.136], [-19.062, 2.366, 24.739], [-19.081, 2.371, 19.944], [-15.318, 0.208, 23.563], [-15.306, 0.206, 21.126], [-15.315, 2.374, 24.721], [-15.312, 2.379, 19.94], [-17.196, 3.451, 23.568], [-17.192, 3.455, 21.133], [-17.19, 5.618, 24.727], [-17.195, 5.612, 19.94], [-11.561, 0.216, 23.593], [-11.555, 0.22, 21.156], [-11.577, 2.379, 24.756], [-11.527, 2.378, 19.953], [-13.436, 3.461, 23.567], [-13.424, 3.462, 21.125], [-13.446, 5.624, 24.731], [-13.418, 5.642, 19.94], [-7.813, 0.211, 23.626], [-7.808, 0.202, 21.191], [-7.818, 2.378, 24.782], [-7.81, 2.376, 20.008], [-9.69, 3.461, 23.618], [-9.685, 3.456, 21.187], [-9.698, 5.629, 24.773], [-9.667, 5.615, 19.994], [-4.071, 0.205, 23.628], [-4.082, 0.197, 21.194], [-4.068, 2.37, 24.79], [-4.072, 2.353, 19.997], [-5.938, 3.46, 23.625], [-5.94, 3.453, 21.186], [-5.944, 5.62, 24.793], [-5.942, 5.622, 19.99], [-0.32, 0.201, 23.594], [-0.322, 0.195, 21.157], [-0.308, 2.366, 24.756], [-0.347, 2.369, 19.975], [-2.198, 3.446, 23.622], [-2.202, 3.435, 21.191], [-2.186, 5.617, 24.773], [-2.217, 5.598, 20.006], [-2.574, 5.283, 17.229], [-1.281, 2.632, 17.223], [0.008, -0.001, 17.204], [-5.154, 4.064, 17.206], [-3.868, 1.432, 17.226], [-7.736, 2.838, 17.229], [-6.442, 0.199, 17.218], [-11.607, 4.26, 17.206], [-10.319, 1.623, 17.218], [-9.031, -1.016, 17.229], [-14.187, 3.04, 17.215], [-12.899, 0.402, 17.217], [-16.76, 1.824, 17.212], [-15.473, -0.82, 17.211], [-19.338, 0.616, 17.205], [-18.051, -2.022, 17.216], [-1.934, 0.71, 15.218], [-0.645, 4.567, 15.218], [-19.982, -1.319, 15.218], [-4.512, -0.507, 15.218], [-3.223, 3.349, 15.218], [-7.09, 4.77, 15.218], [-5.801, 2.131, 15.218], [-10.958, -0.304, 15.218], [-9.669, 3.552, 15.218], [-8.379, 0.913, 15.218], [-13.536, -1.522, 15.218], [-12.247, 2.334, 15.218], [-16.114, 3.755, 15.218], [-14.825, 1.116, 15.218], [-18.693, 2.537, 15.218], [-17.404, -0.102, 15.218], [-1.289, 2.639, 13.173], [0.0, 0.0, 13.173], [-19.337, 0.609, 13.173], [-3.867, 1.421, 13.173], [-2.578, 5.278, 13.173], [-6.446, 0.203, 13.173], [-5.157, 4.06, 13.173], [-10.313, 1.624, 13.173], [-9.024, -1.015, 13.173], [-7.735, 2.842, 13.173], [-12.892, 0.406, 13.173], [-11.602, 4.263, 13.173], [-15.47, -0.812, 13.173], [-14.181, 3.045, 13.173], [-18.048, -2.03, 13.173], [-16.759, 1.827, 13.173], [-0.645, 4.567, 11.129], [-19.982, -1.319, 11.129], [-18.693, 2.537, 11.129], [-3.223, 3.349, 11.129], [-1.934, 0.71, 11.129], [-5.801, 2.131, 11.129], [-4.512, -0.507, 11.129], [-9.669, 3.552, 11.129], [-8.379, 0.913, 11.129], [-7.09, 4.77, 11.129], [-12.247, 2.334, 11.129], [-10.958, -0.304, 11.129], [-14.825, 1.116, 11.129], [-13.536, -1.522, 11.129], [-17.404, -0.102, 11.129], [-16.114, 3.755, 11.129], [0.0, 0.0, 9.089], [-19.337, 0.609, 9.089], [-18.048, -2.03, 9.089], [-2.578, 5.278, 9.089], [-1.289, 2.639, 9.089], [-5.157, 4.06, 9.089], [-3.867, 1.421, 9.089], [-9.024, -1.015, 9.089], [-7.735, 2.842, 9.089], [-6.446, 0.203, 9.089], [-11.602, 4.263, 9.089], [-10.313, 1.624, 9.089], [-14.181, 3.045, 9.089], [-12.892, 0.406, 9.089], [-16.759, 1.827, 9.089], [-15.47, -0.812, 9.089], [-19.982, -1.319, 7.093], [-18.693, 2.537, 7.093], [-17.404, -0.102, 7.093], [-1.934, 0.71, 7.093], [-0.645, 4.567, 7.093], [-4.512, -0.507, 7.093], [-3.223, 3.349, 7.093], [-8.379, 0.913, 7.093], [-7.09, 4.77, 7.093], [-5.801, 2.131, 7.093], [-10.958, -0.304, 7.093], [-9.669, 3.552, 7.093], [-13.536, -1.522, 7.093], [-12.247, 2.334, 7.093], [-16.114, 3.755, 7.093], [-14.825, 1.116, 7.093]]}}], "notes_on_the_results": {"notes": ["some of the sheet's atoms lie about a bond's length from the contact's, so mixed states may lie in its gap"]}, "run_times": ["starting structure from the learned potential PET-MAD, 2 runs (124 to 140 atoms): 51 to 56 s each on 16 vCPUs (AMD EPYC).", "r²SCAN+rVV10 relaxation in our DFT code, 2 runs (124 to 140 atoms): 797 to 1,152 s each on 60 vCPUs (AMD EPYC).", "r²SCAN+rVV10 single point in our DFT code, 2 runs (124 to 140 atoms): 192 to 310 s each on 60 vCPUs (AMD EPYC).", "r²SCAN+rVV10 single points on the whole and its two parts in our DFT code, 2 runs (124 to 140 atoms): 266 to 411 s each on 60 vCPUs (AMD EPYC)."]}